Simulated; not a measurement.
{"material": "Pm-3m LuMg(111) on P4₁2₁2 Ti₅Si₄(100)", "family": "joints between two conductors", "design": {"substrate": "Ti5Si4", "film": "LuMg", "fit": 1}, "method": "One abrupt interface between two stoichiometric slabs in vacuum, at 0 K, with the film strained to the substrate. Indices are on the axes of each space group's standard setting. Each crystal was relaxed beforehand in r²SCAN+rVV10 in VASP. The learned potential PET-MAD ranked its faces and endings, and with D3 chose the arrangement, and but for magnetic metals and some other magnets set the film's thinning and inner displacements and each slab's far face, which DFT holds as they are. r²SCAN+rVV10 in our DFT code (PAW, 480 eV, dipole correction) relaxed up to 6 Å on each side of the interface, and the same atoms of each slab alone, for up to three pairs of endings. The values are those of the pair with the highest work of separation less the cost of its two cuts, which is the potential's less what the bare slabs gain in DFT.", "check_against_measurements": {"summary": "The works were compared with published values for 30 pairs. The 6 pairs of solid elements, whose values rest on estimated surface energies, were 0.27 J/m² off (root mean square), but the 24 of a metal on a carbide, nitride or boride, mostly measured as liquid drops and then raised by 28% (the median by which the solid metals' calculated surface energies exceed their liquids' measured surface tensions), were 1.3 J/m² too high on average, and their differences hardly beat predicting none (1.15 against 1.26 J/m²). The work functions of 41 faces, nearly all of elements, were 0.31 eV off, and 0.11 eV too low on average. Works between other compounds, and the distance, are unchecked. About a fifth of the library was added after this comparison: most of its magnets, ordered alloys and semimetals, every crystal of over 24 atoms, and those with Pr, Nd or a noble gas.", "properties": {"work of separation": {"bar": "missed, with an error in a change of 1.18 J/m², against a bar of 0.45 and 1.44 for predicting no change", "least_change_taken_as_resolved": "1.45 J/m²"}, "contact potential": {"bar": "missed, with an error in a change of 0.41 eV, against a bar of 0.30 and 0.82 for predicting no change", "least_change_taken_as_resolved": "0.45 eV"}}}, "known_limit": "Where our DFT code holds a lanthanide's 4f shell in the core, it uses pslibrary's PAW files with an added f projector. That projector was set by agreement with VASP, so a repeat in VASP isn't wholly independent.", "warnings": ["The 4f electrons of Lu are held in the core, as for a trivalent atom, by pslibrary's PAW files with an added f projector that was set by agreement with VASP.", "Only those faces of Ti₅Si₄ that have small cells were tried, so it may have one of lower energy.", "Nothing tests how far the two crystals would react in time, or whether this interface could be grown. Other faces, endings or oxygen contents can give very different values."], "caution": "Some of these results are doubtful; see the notes after them.", "substrate": {"formula": "Ti5Si4", "space_group": "P4_12_12", "lattice_lengths_A": [6.679, 6.679, 12.144], "face": "(100)", "cells_in_the_ending": 1, "outer_planes_before_relaxing": "Ti₃Si, Si₂ at 0.4 Å, TiSi₂ at 1.1 Å, Ti₂Si at 1.4 Å", "on_the_relaxed_bare_face": "each element's outermost atom lies at a depth of 0.0 Å for Ti and 0.0 Å for Si", "bare_work_function_eV": 3.79}, "film": {"formula": "LuMg", "space_group": "Pm-3m", "lattice_lengths_A": [3.71, 3.71, 3.71], "face": "(111)", "cells_in_the_ending": 1, "outer_planes_before_relaxing": "Lu, Mg at 1.1 Å, Lu at 2.1 Å", "on_the_relaxed_bare_face": "each element's outermost atom lies at a depth of 0.0 Å for Lu and 1.0 Å for Mg", "note": "The lattice lengths are the unstrained crystal's, and the bare levels the strained film's.", "bare_work_function_eV": 2.92}, "fit": "7 cells of LuMg(111) on 2 of Ti₅Si₄(100), with [12-3] along [010], in 162.2 Å² and 228 atoms; the film is strained by +1.0% and −3.8% in the plane and +0.7% along its normal", "values": {"work_of_separation_J_per_m2": 3.0, "shortest_distance_across_A": 2.61, "contact_potential_eV": -0.87}, "standard_errors": {"work_of_separation_J_per_m2": 0.13, "contact_potential_eV": 0.24}, "definitions": {"work_of_separation_J_per_m2": "The energy to part the interface into two relaxed slabs, with the film still strained.", "shortest_distance_across_A": "The shortest distance between an atom of the substrate and one of the film.", "contact_potential_eV": "The film's work function less the substrate's, on the bare faces that join.", "standard_errors": "Rough allowances for tied endings, a field in a slab, charge in r²SCAN's bands or a semimetal's gap on the k-mesh. They aren't statistical, and leave out the method's own error."}, "search": ["the learned potential PET-MAD, with D3's dispersion, relaxed 120 placings of 6 pairs of endings, and has a work of separation of 3.18 J/m² for this one", "Ti₅Si₄ ends, before relaxing and in one cell of its face, in Ti₃Si, Si₂ at 0.4 Å, TiSi₂ at 1.1 Å, Ti₂Si at 1.4 Å", "LuMg ends, before relaxing and in one cell of its face, in Lu, Mg at 1.1 Å, Lu at 2.1 Å"], "other_endings": ["in the same DFT with Ti₅Si₄ ending in Ti₂Si, Ti₂Si at 0.4 Å, Ti₃Si at 1.3 Å, Si₂ at 1.7 Å, which ranks 0.01 J/m² behind: contact potential −0.96 eV and work of separation 2.99 J/m², with a bare work function of 3.88 eV for Ti₅Si₄ and Lu–Si nearest across (its joined cell's furthest atom, of Mg, moved 1.87 Å; less sure, for a rearranged joined cell)", "in the same DFT with Ti₅Si₄ ending in Si, Ti₂ at 0.3 Å, Ti₃Si at 1.3 Å, Si₂ at 1.7 Å (the cut goes through a plane of Ti₄Si, and leaves it partly filled, with Ti₂), which ranks 0.11 J/m² behind: contact potential −1.35 eV and work of separation 2.75 J/m², with a bare work function of 4.27 eV for Ti₅Si₄ and Mg–Si nearest across (its joined cell's furthest atom, of Lu, moved 3.62 Å; less sure, for a rearranged joined cell)", "another pair of endings ties with the first, in this ranking or in the potential's alone, so its values could have come first"], "bonding": "shortest distance across 2.61 Å (Mg–Si, the film's atom first); contacts within 1.17 times their covalent radii and 0.7 Å of both atoms' shortest: Mg–Si 3.7 per nm² at 2.61–2.92 Å, Lu–Si 14.8 per nm² at 2.70–3.41 Å, Lu–Ti 13.6 per nm² at 2.80–3.45 Å, Mg–Ti 7.4 per nm² at 2.80–3.42 Å", "structure": {"cell_A": [[-13.357, 0.0, 0.0], [-6.679, -12.144, 0.0], [0.0, 0.0, 40.32]], "symbols": "Si Ti Ti Ti Ti Si Si Ti Ti Ti Si Si Si Si Ti Ti Ti Si Si Ti Ti Ti Ti Si Si Ti Ti Ti Si Si Si Si Ti Ti Ti Si Si Ti Ti Ti Ti Si Si Ti Ti Ti Si Si Si Si Ti Ti Ti Si Si Ti Ti Ti Ti Si Si Ti Ti Ti Si Si Si Si Ti Ti Ti Si Si Ti Ti Ti Ti Si Si Ti Ti Ti Si Si Si Si Ti Ti Ti Si Si Ti Ti Ti Ti Si Si Ti Ti Ti Si Si Si Si Ti Ti Ti Si Si Ti Ti Ti Ti Si Si Ti Ti Ti Si Si Si Si Ti Ti Ti Si Si Ti Ti Ti Ti Si Si Ti Ti Ti Si Si Si Si Ti Ti Ti Si Mg Lu Mg Lu Mg Lu Mg Lu Mg Lu Mg Lu Mg Lu Mg Lu Mg Lu Mg Lu Mg Lu Mg Lu Mg Lu Mg Lu Mg Lu Mg Lu Mg Lu Mg Lu Mg Lu Mg Lu Mg Lu Mg Lu Mg Lu Mg Lu Mg Lu Mg Lu Mg Lu Mg Lu Mg Lu Mg Lu Mg Lu Mg Lu Mg Lu Mg Lu Mg Lu Mg Lu Mg Lu Mg Lu Mg Lu Mg Lu Mg Lu Mg Lu", "substrate_atoms": 144, "positions_from_the_learned_potential_A": [[-11.1, -3.9, 7.46], [-7.96, -7.19, 7.8], [-10.88, -8.62, 8.17], [-8.95, -2.67, 8.07], [-12.33, -1.69, 7.75], [-8.48, -9.66, 8.06], [-12.06, -11.24, 8.55], [-13.25, -4.57, 8.66], [-10.12, -5.74, 9.03], [-7.79, -12.12, 8.84], [-10.33, -0.72, 9.0], [-12.57, -7.04, 9.15], [-9.01, -8.13, 9.82], [-6.95, -2.24, 9.75], [-11.14, -3.03, 9.98], [-6.66, -9.51, 10.1], [-9.98, -10.54, 10.03], [-8.57, -4.02, 10.19], [-12.06, -5.29, 10.8], [-9.02, -1.55, 11.03], [-12.31, -0.38, 11.05], [-7.71, -6.45, 11.18], [-11.05, -7.62, 11.12], [-8.02, -11.37, 11.36], [-11.38, -10.05, 12.02], [-10.05, -4.52, 12.09], [-13.32, -3.41, 12.14], [-8.86, -9.11, 12.26], [-13.05, -8.35, 12.45], [-10.95, -2.08, 12.46], [-7.63, -0.94, 13.05], [-9.72, -6.84, 13.09], [-12.21, -6.07, 13.28], [-10.0, -11.75, 13.39], [-6.71, -10.66, 13.43], [-8.05, -5.13, 13.47], [-11.35, -3.8, 14.12], [-7.67, -7.55, 14.39], [-11.05, -8.72, 14.4], [-8.99, -2.65, 14.44], [-12.36, -1.48, 14.45], [-8.69, -9.88, 14.72], [-11.98, -11.22, 15.34], [-13.32, -4.6, 15.43], [-10.05, -5.67, 15.45], [-7.82, -12.14, 15.54], [-10.32, -0.76, 15.76], [-12.41, -7.0, 15.79], [-9.09, -8.14, 16.37], [-6.99, -2.28, 16.38], [-11.18, -3.01, 16.66], [-6.73, -9.47, 16.73], [-9.99, -10.6, 16.71], [-8.69, -3.97, 16.85], [-11.95, -5.32, 17.48], [-8.97, -1.51, 17.72], [-12.32, -0.38, 17.69], [-7.72, -6.4, 17.8], [-11.05, -7.68, 17.78], [-8.0, -11.38, 18.01], [-11.46, -10.13, 18.61], [-10.04, -4.35, 18.96], [-13.45, -3.54, 18.56], [-8.89, -9.12, 18.83], [-13.08, -8.45, 19.12], [-10.85, -1.88, 19.31], [-5.45, -0.9, 20.64], [-9.65, -6.8, 19.65], [-12.22, -6.13, 19.93], [-9.96, -11.84, 19.74], [-7.07, -10.47, 20.16], [-7.84, -4.87, 20.4], [-4.42, -3.9, 7.46], [-14.63, -7.19, 7.8], [-17.56, -8.62, 8.17], [-2.27, -2.67, 8.07], [-5.65, -1.69, 7.75], [-15.16, -9.66, 8.06], [-18.74, -11.24, 8.55], [-6.58, -4.57, 8.66], [-3.44, -5.74, 9.03], [-14.47, -12.12, 8.84], [-3.65, -0.72, 9.0], [-5.89, -7.04, 9.15], [-15.69, -8.13, 9.82], [-13.63, -2.24, 9.75], [-4.46, -3.03, 9.98], [-13.34, -9.51, 10.1], [-16.66, -10.54, 10.03], [-15.25, -4.02, 10.19], [-5.38, -5.29, 10.8], [-2.34, -1.55, 11.03], [-5.63, -0.38, 11.05], [-14.39, -6.45, 11.18], [-4.37, -7.62, 11.12], [-14.7, -11.37, 11.36], [-18.05, -10.05, 12.02], [-3.37, -4.52, 12.09], [-6.64, -3.41, 12.14], [-15.54, -9.11, 12.26], [-6.37, -8.35, 12.45], [-4.27, -2.08, 12.46], [-0.95, -0.94, 13.05], [-16.39, -6.84, 13.09], [-5.54, -6.07, 13.28], [-16.68, -11.75, 13.39], [-13.38, -10.66, 13.43], [-14.73, -5.13, 13.47], [-4.67, -3.8, 14.12], [-14.35, -7.55, 14.39], [-17.73, -8.72, 14.4], [-2.31, -2.65, 14.44], [-5.68, -1.48, 14.45], [-15.37, -9.88, 14.72], [-18.67, -11.2, 15.36], [-6.66, -4.61, 15.42], [-3.37, -5.7, 15.45], [-7.82, -0.01, 15.52], [-3.63, -0.79, 15.75], [-5.73, -7.04, 15.81], [-15.77, -8.16, 16.39], [-13.68, -2.26, 16.38], [-4.49, -3.06, 16.58], [-13.38, -9.49, 16.66], [-16.71, -10.56, 16.78], [-15.36, -4.0, 16.82], [-5.28, -5.35, 17.43], [-2.31, -1.57, 17.76], [-5.6, -0.45, 17.68], [-14.36, -6.52, 17.81], [-4.35, -7.66, 17.84], [-14.63, -11.38, 17.93], [-18.24, -10.1, 18.73], [-3.38, -4.59, 18.83], [-6.63, -3.56, 18.54], [-15.58, -9.17, 18.87], [-6.47, -8.24, 19.16], [-4.32, -2.26, 19.07], [-0.73, -0.98, 19.74], [-16.42, -6.92, 19.92], [-5.51, -5.98, 19.96], [-16.42, -11.57, 19.73], [-13.5, -10.92, 20.01], [-14.62, -5.21, 20.23], [-12.15, -7.86, 32.86], [-13.06, -10.72, 31.74], [-10.16, -10.12, 31.03], [-12.06, -7.8, 29.84], [-12.99, -10.68, 28.66], [-10.1, -10.08, 27.7], [-12.01, -7.77, 26.62], [-12.96, -10.61, 25.59], [-10.04, -10.08, 24.27], [-11.95, -7.6, 23.65], [-12.76, -10.66, 22.67], [-10.8, -8.95, 21.05], [-13.1, -2.66, 32.86], [-14.01, -5.52, 31.74], [-11.12, -4.92, 31.03], [-13.02, -2.6, 29.84], [-13.95, -5.48, 28.66], [-11.05, -4.88, 27.7], [-12.96, -2.56, 26.62], [-13.9, -5.39, 25.67], [-11.09, -4.61, 24.45], [-13.16, -2.23, 23.73], [-13.79, -5.33, 22.72], [-12.26, -3.42, 21.14], [-3.56, -6.12, 32.86], [-17.83, -8.99, 31.74], [-14.93, -8.39, 31.03], [-3.48, -6.07, 29.84], [-17.76, -8.95, 28.66], [-14.87, -8.35, 27.7], [-3.42, -6.03, 26.62], [-17.65, -8.92, 25.49], [-14.87, -8.14, 24.49], [-3.46, -5.9, 22.61], [-17.87, -8.86, 21.27], [-14.4, -8.12, 21.45], [-4.52, -0.92, 32.86], [-5.42, -3.78, 31.74], [-2.53, -3.18, 31.03], [-4.43, -0.86, 29.84], [-5.36, -3.74, 28.66], [-2.46, -3.14, 27.7], [-4.37, -0.83, 26.62], [-5.37, -3.69, 25.43], [-2.52, -3.27, 24.42], [-4.41, -0.95, 23.35], [-5.41, -3.51, 21.55], [-2.37, -2.72, 21.15], [-8.33, -4.39, 32.86], [-9.24, -7.25, 31.74], [-6.35, -6.65, 31.03], [-8.25, -4.33, 29.84], [-9.18, -7.21, 28.66], [-6.28, -6.61, 27.7], [-8.19, -4.3, 26.62], [-9.03, -7.12, 25.2], [-6.07, -6.65, 24.32], [-7.94, -4.27, 23.35], [-10.2, -5.62, 21.9], [-7.71, -7.49, 21.57], [-15.96, -11.33, 32.86], [-10.19, -2.05, 31.74], [-7.3, -1.45, 31.03], [-15.88, -11.27, 29.84], [-10.13, -2.01, 28.66], [-7.24, -1.41, 27.7], [-15.82, -11.24, 26.62], [-10.03, -2.02, 25.73], [-7.37, -1.23, 24.28], [-15.84, -10.94, 22.91], [-10.14, -1.96, 22.81], [-8.14, -1.82, 20.67], [-7.38, -9.59, 32.86], [-1.61, -0.31, 31.74], [-18.75, -11.86, 31.03], [-7.29, -9.54, 29.84], [-1.54, -0.27, 28.66], [-18.68, -11.82, 27.7], [-7.24, -9.5, 26.62], [-1.52, -0.22, 25.53], [-18.37, -11.87, 24.66], [-6.84, -9.77, 23.53], [-8.41, -12.04, 22.3], [-12.01, -0.06, 21.46]], "relaxed_positions_A": [[-11.1, -3.9, 7.46], [-7.96, -7.19, 7.8], [-10.88, -8.62, 8.17], [-8.95, -2.67, 8.07], [-12.33, -1.69, 7.75], [-8.48, -9.66, 8.06], [-12.06, -11.24, 8.55], [-13.25, -4.57, 8.66], [-10.12, -5.74, 9.03], [-7.79, -12.12, 8.84], [-10.33, -0.72, 9.0], [-12.57, -7.04, 9.15], [-9.01, -8.13, 9.82], [-6.95, -2.24, 9.75], [-11.14, -3.03, 9.98], [-6.66, -9.51, 10.1], [-9.98, -10.54, 10.03], [-8.57, -4.02, 10.19], [-12.06, -5.29, 10.8], [-9.02, -1.55, 11.03], [-12.31, -0.38, 11.05], [-7.71, -6.45, 11.18], [-11.05, -7.62, 11.12], [-8.02, -11.37, 11.36], [-11.38, -10.05, 12.02], [-10.05, -4.52, 12.09], [-13.32, -3.41, 12.14], [-8.86, -9.11, 12.26], [-13.05, -8.35, 12.45], [-10.95, -2.08, 12.46], [-7.63, -0.94, 13.05], [-9.72, -6.84, 13.09], [-12.21, -6.07, 13.28], [-10.0, -11.75, 13.39], [-6.71, -10.66, 13.43], [-8.05, -5.13, 13.47], [-11.35, -3.8, 14.12], [-7.67, -7.55, 14.39], [-11.05, -8.72, 14.4], [-8.99, -2.65, 14.44], [-12.36, -1.48, 14.45], [-8.69, -9.88, 14.72], [-11.97, -11.22, 15.34], [-13.32, -4.61, 15.46], [-10.03, -5.68, 15.45], [-7.82, -12.14, 15.55], [-10.33, -0.75, 15.75], [-12.4, -7.01, 15.8], [-9.08, -8.15, 16.38], [-6.99, -2.26, 16.4], [-11.17, -3.01, 16.66], [-6.71, -9.48, 16.75], [-9.98, -10.6, 16.73], [-8.7, -3.96, 16.86], [-11.94, -5.32, 17.5], [-8.99, -1.47, 17.71], [-12.31, -0.38, 17.72], [-7.72, -6.37, 17.8], [-11.04, -7.68, 17.79], [-7.99, -11.38, 18.02], [-11.47, -10.13, 18.62], [-10.03, -4.35, 18.99], [-13.46, -3.53, 18.57], [-8.88, -9.12, 18.84], [-13.06, -8.44, 19.15], [-10.84, -1.89, 19.31], [-5.42, -0.88, 20.66], [-9.64, -6.81, 19.68], [-12.2, -6.13, 19.96], [-9.95, -11.83, 19.72], [-7.04, -10.46, 20.17], [-7.84, -4.92, 20.39], [-4.42, -3.9, 7.46], [-14.63, -7.19, 7.8], [-17.56, -8.62, 8.17], [-2.27, -2.67, 8.07], [-5.65, -1.69, 7.75], [-15.16, -9.66, 8.06], [-18.74, -11.24, 8.55], [-6.58, -4.57, 8.66], [-3.44, -5.74, 9.03], [-14.47, -12.12, 8.84], [-3.65, -0.72, 9.0], [-5.89, -7.04, 9.15], [-15.69, -8.13, 9.82], [-13.63, -2.24, 9.75], [-4.46, -3.03, 9.98], [-13.34, -9.51, 10.1], [-16.66, -10.54, 10.03], [-15.25, -4.02, 10.19], [-5.38, -5.29, 10.8], [-2.34, -1.55, 11.03], [-5.63, -0.38, 11.05], [-14.39, -6.45, 11.18], [-4.37, -7.62, 11.12], [-14.7, -11.37, 11.36], [-18.05, -10.05, 12.02], [-3.37, -4.52, 12.09], [-6.64, -3.41, 12.14], [-15.54, -9.11, 12.26], [-6.37, -8.35, 12.45], [-4.27, -2.08, 12.46], [-0.95, -0.94, 13.05], [-16.39, -6.84, 13.09], [-5.54, -6.07, 13.28], [-16.68, -11.75, 13.39], [-13.38, -10.66, 13.43], [-14.73, -5.13, 13.47], [-4.67, -3.8, 14.12], [-14.35, -7.55, 14.39], [-17.73, -8.72, 14.4], [-2.31, -2.65, 14.44], [-5.68, -1.48, 14.45], [-15.37, -9.88, 14.72], [-18.67, -11.19, 15.36], [-6.66, -4.61, 15.45], [-3.36, -5.7, 15.45], [-7.82, -0.0, 15.53], [-3.63, -0.78, 15.75], [-5.73, -7.03, 15.81], [-15.76, -8.14, 16.38], [-13.68, -2.26, 16.39], [-4.49, -3.06, 16.58], [-13.36, -9.47, 16.66], [-16.71, -10.54, 16.79], [-15.37, -3.99, 16.84], [-5.26, -5.36, 17.44], [-2.32, -1.55, 17.76], [-5.6, -0.41, 17.68], [-14.35, -6.51, 17.82], [-4.35, -7.66, 17.82], [-14.63, -11.36, 17.94], [-18.24, -10.1, 18.74], [-3.36, -4.59, 18.88], [-6.64, -3.59, 18.55], [-15.55, -9.15, 18.87], [-6.45, -8.23, 19.15], [-4.35, -2.26, 19.06], [-0.75, -0.96, 19.75], [-16.42, -6.94, 19.91], [-5.49, -5.99, 19.98], [-16.43, -11.58, 19.78], [-13.52, -10.9, 20.04], [-14.61, -5.23, 20.27], [-12.15, -7.88, 32.96], [-13.06, -10.75, 31.83], [-10.17, -10.15, 31.12], [-12.07, -7.83, 29.94], [-13.0, -10.71, 28.75], [-10.1, -10.11, 27.79], [-12.01, -7.79, 26.72], [-12.98, -10.62, 25.66], [-10.05, -10.09, 24.36], [-11.94, -7.61, 23.71], [-12.79, -10.63, 22.73], [-10.73, -9.01, 21.11], [-13.11, -2.68, 32.96], [-14.02, -5.54, 31.83], [-11.12, -4.94, 31.12], [-13.02, -2.62, 29.94], [-13.95, -5.5, 28.75], [-11.06, -4.9, 27.79], [-12.97, -2.59, 26.72], [-13.9, -5.42, 25.75], [-11.07, -4.63, 24.53], [-13.16, -2.25, 23.77], [-13.73, -5.33, 22.77], [-12.21, -3.42, 21.16], [-3.57, -6.15, 32.96], [-17.83, -9.01, 31.83], [-14.94, -8.41, 31.12], [-3.48, -6.09, 29.94], [-17.77, -8.97, 28.75], [-14.87, -8.37, 27.79], [-3.43, -6.06, 26.72], [-17.65, -8.98, 25.6], [-14.88, -8.17, 24.57], [-3.42, -5.84, 22.6], [-17.86, -8.89, 21.33], [-14.4, -8.1, 21.47], [-4.52, -0.95, 32.96], [-5.43, -3.81, 31.83], [-2.54, -3.21, 31.12], [-4.44, -0.89, 29.94], [-5.37, -3.77, 28.75], [-2.47, -3.17, 27.79], [-4.38, -0.85, 26.72], [-5.37, -3.69, 25.51], [-2.52, -3.26, 24.51], [-4.45, -0.96, 23.4], [-5.41, -3.49, 21.58], [-2.39, -2.69, 21.16], [-8.34, -4.42, 32.96], [-9.25, -7.28, 31.83], [-6.35, -6.68, 31.12], [-8.25, -4.36, 29.94], [-9.18, -7.24, 28.75], [-6.29, -6.64, 27.79], [-8.2, -4.32, 26.72], [-9.0, -7.15, 25.29], [-6.02, -6.66, 24.4], [-7.9, -4.33, 23.38], [-10.21, -5.65, 21.94], [-7.69, -7.51, 21.6], [-15.97, -11.35, 32.96], [-10.2, -2.07, 31.83], [-7.31, -1.47, 31.12], [-15.89, -11.29, 29.94], [-10.14, -2.03, 28.75], [-7.24, -1.43, 27.79], [-15.83, -11.26, 26.72], [-10.03, -2.02, 25.83], [-7.38, -1.27, 24.35], [-15.85, -11.0, 22.96], [-10.12, -2.0, 22.89], [-8.13, -1.81, 20.68], [-7.38, -9.62, 32.96], [-1.61, -0.34, 31.83], [-18.76, -11.88, 31.12], [-7.3, -9.56, 29.94], [-1.55, -0.3, 28.75], [-18.69, -11.84, 27.79], [-7.24, -9.53, 26.72], [-1.53, -0.24, 25.61], [-18.39, -11.88, 24.73], [-6.84, -9.76, 23.61], [-8.42, -12.0, 22.33], [-12.04, -0.11, 21.5]], "largest_force_eV_per_A": 0.027}, "notes_on_the_results": {"warnings": ["The joined cell has rearranged, moving an atom of Si in Ti₅Si₄ by 2.4 Å and an atom of Mg in LuMg by 1.9 Å, and another search could end elsewhere."]}, "run_times": ["structure search with the learned potential PET-MAD and D3 (228 atoms): 760 s on 16 vCPUs (Intel Xeon).", "r²SCAN+rVV10 relaxation of a slab in our DFT code, 4 runs (84 to 228 atoms): 446 to 10,121 s each on 16 vCPUs (AMD EPYC, Intel Xeon).", "r²SCAN+rVV10 single point of a slab in our DFT code, 3 runs (228 atoms): 3,302 to 4,505 s each on 60 vCPUs (Intel Xeon).", "r²SCAN+rVV10 relaxation of a slab in our DFT code, 3 runs (144 atoms): 213 to 340 s each on 16 vCPUs (AMD EPYC).", "r²SCAN+rVV10 single point of a slab in our DFT code, 2 runs (144 atoms): 152 to 310 s each on 16 vCPUs (AMD EPYC, Intel Xeon).", "r²SCAN+rVV10 single point of a slab in our DFT code (84 atoms): 1,000 s on 16 vCPUs (AMD EPYC).", "r²SCAN+rVV10 single point of a slab in our DFT code (144 atoms): 179 s on 60 vCPUs (Intel Xeon)."]}